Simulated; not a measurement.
{"formula": "ScZrAu2", "space_group": "P4/mmm", "property": "orbital make-up of the electronic states", "method": {"name": "r²SCAN, with Löwdin's projections of the states", "program": "our DFT code", "known_error": "In our tests on 61 crystals, our DFT code and VASP agreed within 0.05 eV on a centre and 1 point on a share nine times in ten, but another choice of orbitals often changes a share by 10 to 60% of itself, and typically moves a centre by 0.1 eV, or by 0.3 for an early metal's d and 0.7 for a metal's p."}, "notes": ["Our DFT code projects the states on free atoms' orbitals, made orthogonal by Löwdin's method, and our own script averages over energy, so counts and shares are approximate.", "A shell's centre is the mean energy of the middle 80% of its filled states, over all its element's atoms, and its marks are the means around their 10% and 90% points. Its count includes its share of the bonds, so a formally empty shell has one too.", "Energies are from the Fermi level, and states are counted down to −12 eV, or −17 for Sc 3d and Zr 4d. A shell may have gaps between its marks, so its centre is a mean and needn't be a level. Weight in a distant band can pull a mark far out, and the centre too.", "Densities of states are of both spins, and are converged to about 5%, except beside narrow peaks and in dips. Those at the Fermi level are averaged over about 0.1 eV, so beside a steep edge they take in its tail.", "The rest of the states lies in shells that aren't named, such as most elements' outer s, or in no orbital, as between the atoms. Most metals' empty p shells aren't projected on, so their neighbours' counts and shares take in part of that weight.", "The d shell of Sc is wide enough to take in part of the neighbours' states, so its weight in the filled states and at the Fermi level can be too high.", "These states are calculated without spin–orbit coupling, which would split Au 5d.", "The remaining notes are on the crystal's structure and ground state.", "r²SCAN can give a metal moments that are too large, or that the real one lacks, and can choose the wrong order."], "caution": "The crystal's structure or ground state is in some doubt; see the notes after the results.", "structure": {"cell": {"a": 3.315, "c": 7.135}, "sites": [["Sc", "1a", 0, 0, 0], ["Zr", "1b", 0, 0, 0.5], ["Au", "2h", 0.5, 0.5, 0.2318]], "relaxed_in": "r²SCAN", "starting_structure": "a calculated one from the Alexandria database"}, "values": {"filled_shells": {"Sc 3d": {"electrons_per_atom": 1.9, "centre_eV": -2.64, "lower_mark_eV": -6.0, "upper_mark_eV": -0.3}, "Zr 4d": {"electrons_per_atom": 3.1, "centre_eV": -2.11, "lower_mark_eV": -5.8, "upper_mark_eV": -0.3}, "Au 5d": {"electrons_per_atom": 9.6, "centre_eV": -5.21, "lower_mark_eV": -6.1, "upper_mark_eV": -4.0}}, "states_at_the_fermi_level_per_eV_per_atom": 0.64, "mean_states_per_eV_per_atom_in_ranges_from_the_fermi_level": {"−1.5 to 0 eV": 0.68, "−0.3 to 0 eV": 0.68, "0 to 0.3 eV": 0.71, "0 to 1.5 eV": 0.95}, "shares_at_the_fermi_level_percent": {"Zr 4d": 42, "Sc 3d": 25, "Au 5d": 8, "the rest": 25}, "states_at_the_fermi_level_per_eV_per_atom_of_its_element": {"Sc 3d": 0.65, "Zr 4d": 1.07, "Au 5d": 0.1}}, "ground_state": {"method": "r²SCAN", "program": "our DFT code", "energy_above_hull_meV_per_atom": 43, "magnetic_order": "ferromagnetic", "kind_of_order_is_decided_in_this_method": false}, "notes_on_the_results": {"notes": ["Within 1.5 eV of the Fermi level the density of states, per eV and atom and averaged over about 0.1 eV, is highest (1.23) at +0.80 eV. Within 1.5 eV of the Fermi level it is lowest (0.51) at the lower end of that range.", "The remaining notes are on the crystal's structure and ground state.", "Another structure of this formula, one built by analogy with a form of ScZrSi₂, in space group Amm2, lies 30 meV per atom below the crystal.", "The magnetic order is undecided, since the lowest states are too close to rank with confidence."]}, "run_times": {"this_property": ["Our DFT code, r²SCAN single point with density of states (4 atoms, 605 k-points, 3,600-point k-mesh for the density of states, spin-polarised): 79 s on 4 vCPUs (Intel Xeon).", "Our DFT code, r²SCAN single point with density of states (4 atoms, 2,048 k-points, 3,600-point k-mesh for the density of states, spin-polarised): 33 s on 16 vCPUs (AMD EPYC).", "Together these used 14 vCPU-minutes."]}}